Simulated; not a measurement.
{"formula": "PdSe", "space_group": "P4_2/mbc", "property": "relaxed structure and ground state", "method": {"name": "r²SCAN0", "program": "dft", "in_general": "The crystal is relaxed with density functional theory in a plane-wave PAW code, using r²SCAN0, a hybrid of r²SCAN with a quarter of exact exchange, with spin. DFT starts from a learned potential's guess (PET-MAD or PET-OMat) where that lies near the starting structure, and from the starting structure too where the guess goes far. A few collinear magnetic orders are tried wherever a moment survives, and the relaxation keeps the starting symmetry unless such an order lowers it. All this is at 0 K, for perfectly ordered crystals, without zero-point energy, spin–orbit coupling, a Hubbard U or long-range dispersion forces. Here r²SCAN relaxes each crystal first and searches its magnetic orders. r²SCAN0 then relaxes it again on a coarser k-mesh, and its energy is corrected to the usual mesh by the change that r²SCAN shows between the two. In HSE06, where we tested it, that leaves an error of about 2 meV per atom in an insulator, and up to 20 in a metal. Where both functionals give a crystal no moments and a gap of over 0.15 eV, and r²SCAN shows that the coarser mesh displaces its structure, that is corrected in the same way.", "caveats": ["Here k is in the reciprocal axes of the conventional cell. r²SCAN0 is meant for wide gaps. In our tests, those that it put under 5 eV were 0.8 eV too wide on average."]}, "values": {"volume_Å3_per_atom": 19.72, "density_g_per_cm3": 7.81, "formation_energy_eV_per_atom": -0.563, "band_gap_eV": 1.69, "least_direct_gap_eV": 1.74, "magnetic_order": "none"}, "structure": {"cell": {"a": 11.599, "c": 7.034}, "sites": [["Pd", "8g", 0.1126, 0.6126, 0.25], ["Pd", "8h", 0.0443, 0.133, 0], ["Pd", "8h", 0.2317, 0.3588, 0], ["Se", "8g", 0.4035, 0.9035, 0.25], ["Se", "16i", 0.1107, 0.8233, 0.2232]], "relaxed_in": "r²SCAN0", "starting_structure": "a measured one from the Crystallography Open Database", "before_relaxation": {"space_group": "P4_2/mbc", "cell": {"a": 11.565, "c": 6.998}, "sites": [["Pd", "8g", 0.1126, 0.6126, 0.25], ["Pd", "8h", 0.0451, 0.1307, 0], ["Pd", "8h", 0.2318, 0.3578, 0], ["Se", "8g", 0.4033, 0.9033, 0.25], ["Se", "16i", 0.1101, 0.823, 0.2248]]}}, "measured": ["Measured at 153 K: a = 11.565 Å and c = 6.998 Å (Zeitschrift für Kristallographie - New Crystal Structures 216, 485, 2001; COD 8101145). The relaxed volume is 1.1% larger. In the measured cell, the relaxed fractional coordinates put every atom within 0.03 Å of its measured place."], "notes_on_the_results": {"notes": ["Relaxed PdSe: space group P4_2/mbc, 48 atoms in the primitive cell, 19.72 Å³ per atom, 7.81 g/cm³", "Neighbours: Pd1 has 4 Se (2 at 2.43 and 2 at 2.45 Å) [PdSe₄ square, angles 81 to 94°]. Pd2 has 4 Se (2 at 2.44 and 2 at 2.49 Å) [PdSe₄ square, angles 80 to 103°]. Pd3 has 4 Se (2 at 2.41 and 2 at 2.44 Å) [PdSe₄ square, angles 80 to 94°]. Se1 has 4 Pd (2 at 2.41 and 2 at 2.43 Å). Se2 has 4 Pd (2 at 2.44, 1 at 2.45 and 1 at 2.49 Å). The shortest Pd–Pd distance is 3.25 Å.", "Formation energy: −0.563 eV per atom, from fcc Pd (space group Fm-3m, ferromagnetic in the lowest state that our search found in r²SCAN0, unlike the real metal) and trigonal Se (space group P3_121).", "Magnetism: no moments. No lower state with moments came from a search in r²SCAN, or from a start with high spins in r²SCAN0.", "r²SCAN had relaxed the crystal to 20.08 Å³ per atom.", "Band gap (r²SCAN0): 1.69 eV, indirect, from Z to a point near k = (0.47, 0, 0.5). At their nearest, the two edges' k-points lie 0.25 Å⁻¹ apart. The least direct gap is 1.74 eV, at a point near k = (0.42, 0, 0.5). On this structure r²SCAN's gap is 0.42 eV, from Γ to a point near k = (0.47, 0, 0.5), and its least direct gap is 0.55 eV. Here k is in the reciprocal axes of the conventional cell. r²SCAN0 is meant for wide gaps. In our tests, those that it put under 5 eV were 0.8 eV too wide on average."]}, "run_times": {"this_calculation": ["The learned potential PET-MAD, first guess at the structure, which DFT may not use (48 atoms): 14 s on 4 vCPUs (AMD EPYC).", "r²SCAN single point, 5 runs (48 atoms): from 14 s (2 k-points) to 2.2 min (64 k-points) on 4 vCPUs, summing to 7.2 min.", "r²SCAN single point, 2 runs (48 atoms, 64 k-points): 31 to 32 s each on 16 vCPUs (AMD EPYC).", "r²SCAN relaxation, 2 runs (48 atoms): 2.0 min (2 k-points, 4 steps) and 2.0 min (24 k-points, 5 steps) on 4 vCPUs.", "r²SCAN relaxation (48 atoms, 64 k-points, 5 steps): 61 s on 16 vCPUs (AMD EPYC).", "r²SCAN0 single point, 2 runs (48 atoms, 2 k-points): 24 to 26 s each on 16 vCPUs (AMD EPYC).", "r²SCAN0 single point, 2 runs (48 atoms): 34 s (2 k-points, spin-polarised) and 41 s (4 k-points) on 32 vCPUs (AMD EPYC).", "r²SCAN0 single point (48 atoms, 2 k-points): 11 min on 16 vCPUs (Intel Xeon).", "r²SCAN0 single point (48 atoms, 2 k-points, spin-polarised): 5.0 min on 32 vCPUs (AMD EPYC).", "PBEsol+U single point (48 atoms, 4 k-points, spin-polarised): 27 s on 4 vCPUs (AMD EPYC 9R45).", "r²SCAN0 relaxation (48 atoms, 2 k-points, 5 steps): 73 s on 16 vCPUs (AMD EPYC).", "r²SCAN single point with band energies, 3 runs (48 atoms, 24 k-points): from 20 s (bands at 8 k-points) to 38 s (bands at 24 k-points) on 16 vCPUs (AMD EPYC), summing to 87 s.", "r²SCAN0 single point with band energies (48 atoms, 4 k-points, bands at 7 k-points): 2.9 min on 32 vCPUs (AMD EPYC).", "Together these used 10 vCPU-hours."]}}